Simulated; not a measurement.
{"property": "XPS core-level shifts at a defect", "host": "α-quartz SiO₂", "formula": "SiO2", "space_group": "P3_221", "defect": "an interstitial B", "symbol": "B_i(-1)", "charge": -1, "series": ["Core-level shifts of B in α-quartz SiO₂", "Core-level shifts of the host's atoms around an interstitial guest in α-quartz SiO₂"], "method": "Every value is calculated by DFT, and not measured, in the plane-wave PAW program VASP 6.6.1. The cell has 144 sites, on a lattice from r²SCAN in our DFT code, with one mean-value k-point, a cutoff of 410 eV and the PAW files B_GW, O and Si_GW. The start is the lowest state of this charge in an earlier search of many sites, shapes and spins, in r²SCAN and HSE06. Its relaxation is in the meta-GGA r²SCAN, as a closed shell. That state's bonds, charges and core levels are used to choose at most three atoms, within 5.5 Å of the defect. On that structure, r²SCAN, the screened hybrid HSE06 and the GGA PBEsol give each one's binding energy as the difference of two total energies (ΔSCF), without and with a whole core hole. Its electron leaves the cell, the valence electrons relax, and the atoms and the other core electrons are held. The hole has no spin, and there is no spin–orbit coupling. Such an energy holds a constant of the PAW file, so only its shift is given, from a reference in the same supercell. Our own code aligns each cell with the perfect one by its far atoms' core levels, and takes out the potential of a charged defect's images, as Kumagai and Oba's point charges (Phys. Rev. B 89, 195205) in the crystal's calculated static permittivity. Bader charges are from critic2, with the smooth valence density summed in the whole density's basins, so they can differ from all-electron ones. The warm-ups start from neutral atoms' density, which in a charged cell draws a harmless warning from VASP's mixer (BRMIX).", "definitions": "A positive shift is to a higher binding energy. It's that between two peaks of one sample, with one Fermi level, in the limit of few defects. A defect that moves the Fermi level also moves all the peaks together, which isn't counted. A charged defect's own potential is counted, with no screening by free carriers or by a nearby defect of the other sign. The initial-state part is from the Kohn–Sham core level in the ground state, and the screening part is the rest, which is negative where the electrons screen the hole better than at the reference. The final state is the one that an SCF with a closed shell reached, and there are no satellites, widths or intensities. Few atoms lie beside a dilute defect, so a shift doesn't show that its peak could be seen. A small v is a vacancy.", "lab_check": "This method missed its lab check, whose mark was a mean miss of 25%. On 36 shifts of a host's atom with one or two known bonds changed, r²SCAN's mean miss was 0.63 eV, or 56% of the measured shifts' mean size (59% in HSE06 and 52% in PBEsol). Of the 34 that were measured at 0.3 eV or more, it gave 33 the right sign and 1 almost no shift, but it gave the smaller shift of Si–H in silicon the wrong sign. All are lines of O, C, Si, Ge or As, so no metal's line was checked, and none was measured at a lone defect in a bulk crystal. They are of the same bond at a surface, at an interface or in a film, where its strain, screening and charge differ. Our shift was too large in 13 of the 14 where our defect was charged (mostly O–H), and too small in 15 of the 22 where it was neutral. On 6 shifts between two forms of a guest, mostly in heavily doped or implanted samples, r²SCAN's mean miss was 2.55 eV (89%), with every sign right. Most of that miss is from two shifts in SiO₂ between forms of opposite charge, which it made about 2.5 times too large.", "known_error": "In our tests in r²SCAN, a cell about twice as large moved 35 shifts at 16 charged defects by a mean 0.02 eV (1.5% of their mean size) and at most 0.08, and 12 shifts at 6 neutral ones by a mean 0.04 eV (6%) and at most 0.15, at a deep defect in silicon. A cutoff of 600 eV with harder PAW files for the light elements moved 20 shifts by a mean 0.01 eV (0.7%). Like atoms' core levels in the perfect cells differ by up to 0.04 eV, and mostly by under 0.01, so a shift of under 0.1 eV means little. Searching 47 defects again, with three times the random moves, found a state that was over 0.1 eV lower at 5 of their 154 stable charges (3%), all in oxides.", "notes": ["The added B has taken a site of O, and the atom between the sites is the O that it ousted.", "In our test on one pair of gas molecules, the frozen core of this PAW file for B made the B 1s shift 7% larger than all-electron ΔSCF's in PySCF.", "In our tests on a few gas molecules, the frozen core of this PAW file for Si made Si 2p shifts about 10% larger than all-electron ΔSCF's in PySCF with bonds to F or Cl, and about 20% with bonds to O."], "lines": [{"line": "B 1s", "atom": "B2", "which": "the defect's own B", "neighbours_in_r²SCAN": "1 O at 1.31 Å and 2 Si at 1.96 to 1.98 Å", "Bader_charge_in_r²SCAN_e": -0.18, "against": "the line of B_Si(-1) in the same crystal", "shift_eV": {"r²SCAN": -3.29, "HSE06": -3.17, "PBEsol": -3.0}, "agreement_between_methods": "The three methods agree on the sign. They span 0.29 eV, or 9% of their mean size.", "parts_in_r²SCAN_eV": {"initial_state": -2.11, "screening": -1.18}, "alignment_and_images_included_in_r²SCAN_eV": 0.14, "reference_sites_in_r²SCAN": [{"neighbours": "4 O at 1.47 to 1.48 Å", "Bader_charge_e": 2.43}]}, {"line": "O 1s", "atom": "O1", "which": "part of the defect itself, on no site of O's own or sharing one", "neighbours_in_r²SCAN": "1 B at 1.31 Å and 1 Si at 1.78 Å", "Bader_charge_in_r²SCAN_e": -1.54, "against": "the line of O in the perfect crystal", "shift_eV": {"r²SCAN": -2.4, "HSE06": -2.39, "PBEsol": -2.22}, "agreement_between_methods": "The three methods agree on the sign. They span 0.18 eV, or 8% of their mean size.", "parts_in_r²SCAN_eV": {"initial_state": -1.76, "screening": -0.64}, "alignment_and_images_included_in_r²SCAN_eV": -0.65, "reference_sites_in_r²SCAN": [{"neighbours": "2 Si at 1.61 to 1.62 Å", "Bader_charge_e": -1.62}]}, {"line": "Si 2p", "atom": "Si4", "which": "the Si whose bonds the defect changes most, or one of several such, which is on or near a site of its own, 2.0 Å from the nearest part of the defect", "neighbours_in_r²SCAN": "3 O at 1.63 to 1.65 Å and 1 B at 1.96 Å", "Bader_charge_in_r²SCAN_e": 2.89, "against": "the line of Si in the perfect crystal", "shift_eV": {"r²SCAN": -2.31, "HSE06": -2.26, "PBEsol": -2.18}, "agreement_between_methods": "The three methods agree on the sign. They span 0.13 eV, or 6% of their mean size.", "parts_in_r²SCAN_eV": {"initial_state": -1.91, "screening": -0.4}, "alignment_and_images_included_in_r²SCAN_eV": -0.64, "reference_sites_in_r²SCAN": [{"neighbours": "4 O at 1.61 to 1.62 Å", "Bader_charge_e": 3.23}]}], "structure_in_r²SCAN": {"shape": "One O lies between the sites, with 1 B at 1.31 Å and 1 Si at 1.78 Å. One B lies 0.42 Å from a 2-fold site of O, with 1 O at 1.31 Å and 2 Si at 1.96 to 1.98 Å. Those two atoms are 1.31 Å apart.", "largest_force_eV_per_Å": 0.02, "triplet_above_the_closed_shell_at_this_structure_and_k_point_eV": 2.32, "nearest_and_most_shifted_atoms": {"columns": "atom, x, y and z (Å from the defect's middle), Bader charge (e), and initial-state shift (eV; B 1s, O 1s and Si 2p) from its own site in the perfect crystal, or for one of the defect's own atoms from its reference", "rows": ["O1 0.232 -0.395 -0.471 -1.54 -1.76", "B2 -0.231 0.395 0.471 -0.18 -2.11", "Si3 0.160 -1.821 -1.535 +3.26 -1.02", "Si4 0.251 2.247 0.049 +2.89 -1.91", "Si5 -1.442 -0.122 1.956 +2.89 -1.70", "O6 -0.369 -0.777 -2.693 -1.61 -1.68", "O7 1.792 -2.027 -1.241 -1.61 -1.45", "O8 -0.905 -2.574 -0.487 -1.61 -1.46", "O9 -0.747 2.726 -1.169 -1.62 -0.90", "O10 1.780 2.299 -0.516 -1.62 -0.98", "O11 -2.419 -1.335 1.442 -1.62 -0.91", "O12 -0.562 -0.601 3.259 -1.62 -0.84", "O13 2.681 -1.063 1.115 -1.62 -0.73", "O14 -2.351 1.112 2.543 -1.62 -0.80", "O15 0.131 3.347 1.248 -1.62 -0.93", "Si16 2.712 -2.279 0.038 +3.23 -0.94", "O17 0.119 -3.125 -2.667 -1.60 -2.13", "Si18 1.066 -4.150 -3.404 +3.23 -1.17"]}, "references": {"B_Si(-1)": "One B lies on a 4-fold site of Si, with 4 O at 1.47 to 1.48 Å."}, "primitive_cell_Å": ["4.9192 0.0000 0.0000", "-2.4596 4.2602 0.0000", "0.0000 0.0000 5.4160"], "supercell_matrix": [[-2, 1, 0], [-2, -3, 0], [2, 1, 2]], "nearest_image_Å": 13}, "run_times": ["r²SCAN relaxation in VASP, with core levels and a triplet's single point (145 atoms): 1,194 s on 16 vCPUs (AMD EPYC).", "r²SCAN relaxation of the perfect cell in VASP, with core levels and Bader charges (144 atoms): 271 s on 16 vCPUs (Intel Xeon).", "r²SCAN relaxation in VASP, with core levels, a triplet's single point and Bader charges (144 atoms): 1,064 s on 16 vCPUs (AMD EPYC).", "r²SCAN single point in VASP, and its Bader charges in critic2, 3 runs (144 to 145 atoms): 172 to 202 s each on 16 vCPUs (AMD EPYC, Intel Xeon).", "r²SCAN single points without a core hole and with each, in VASP, from a semilocal warm-up, 4 runs (144 to 145 atoms): 248 to 453 s each on 16 vCPUs (AMD EPYC, Intel Xeon).", "HSE06 single point without a core hole, in VASP, from a semilocal warm-up, 3 runs (144 to 145 atoms): 608 to 777 s each on 16 vCPUs (AMD EPYC, Intel Xeon).", "HSE06 single point with a core hole, in VASP, from a semilocal warm-up, 6 runs (144 to 145 atoms): 649 to 1,044 s each on 16 vCPUs (AMD EPYC, Intel Xeon).", "PBEsol single points without a core hole and with each, in VASP, from a semilocal warm-up, 4 runs (144 to 145 atoms): 152 to 422 s each on 16 vCPUs (AMD EPYC).", "PBEsol single point without a core hole, in VASP, from a semilocal warm-up (144 atoms): 74 s on 16 vCPUs (Intel Xeon)."]}